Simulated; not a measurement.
{"formula": "MoNiB", "space_group": "Pnma", "property": "electric field gradients and quadrupole couplings", "method": {"name": "r²SCAN", "program": "our DFT code", "known_error": "In our tests on 74 crystals, 83 quadrupole couplings of various elements lay typically 10% from the measured ones, and within 25% four times in five, though small ones can be far off."}, "notes": ["The gradients are for atoms at rest. Vzz is the tensor's principal value of largest size. A coupling is the size of eQVzz/h, for the isotope's tabulated quadrupole moment Q (Stone, IAEA, INDC(NDS)-0833, 2021).", "The gradient at Ni is less sure than the known error says. In our repeats of gradients over 0.3 × 10²¹ V/m² that passed our other checks, our DFT code's and VASP's sizes differed by over a quarter at 17 of 48 sites of Ni and 12 of 44 of Ir, against 4% of all others."], "caution": "Some of these results are doubtful; see the notes after them.", "values": {"sites": {"Mo": {"Vzz_1e21_V_per_m2": -3.33, "asymmetry": 0.45, "isotope": "95Mo", "quadrupole_coupling_size_MHz": 1.77, "highest_NQR_line_MHz": 0.512}, "Ni": {"Vzz_1e21_V_per_m2": 2.53, "asymmetry": 0.35, "isotope": "61Ni", "quadrupole_coupling_size_MHz": 9.91, "highest_NQR_line_MHz": 5.06}, "B": {"Vzz_1e21_V_per_m2": 0.31, "asymmetry": 0.46, "Vzz_axis": "at 53° to its shortest bond (to Ni)", "isotope": "11B", "quadrupole_coupling_size_MHz": 0.304, "highest_NQR_line_MHz": 0.157}}}, "structure": {"cell": {"a": 5.714, "b": 3.246, "c": 6.601}, "sites": [["Mo", "4c", 0.0286, 0.25, 0.169], ["Ni", "4c", 0.1453, 0.25, 0.5572], ["B", "4c", 0.2721, 0.25, 0.871]], "relaxed_in": "r²SCAN", "starting_structure": "a calculated one from the Alexandria database"}, "ground_state": {"method": "r²SCAN", "program": "our DFT code", "energy_above_hull_meV_per_atom": 15, "magnetic_order": "none"}, "notes_on_the_results": {"notes": ["By Löwdin's projections, B's p orbital along the axis of Vzz holds 0.93 electrons, and the two across it 0.94 each on average. These counts move charge from anions to cations, so they compare only between sites with like neighbours, and to about 0.03 electron. In our tests an imbalance of under 0.2 electron followed the gradient poorly.", "At Mo and Ni, a coarser mesh of k-points may change the gradient by up to a quarter, or by 0.04 × 10²¹ V/m² where it is small."]}, "run_times": {"this_property": ["Our DFT code, r²SCAN single point with electric field gradients (12 atoms, 1,456 k-points): 16 s on 16 vCPUs (AMD EPYC).", "Our DFT code, r²SCAN single point with electric field gradients (12 atoms, 720 k-points): 30 s on 4 vCPUs (AMD EPYC).", "Our DFT code, r²SCAN single point (12 atoms, 720 k-points): 37 s on 4 vCPUs (AMD EPYC).", "Together these used 8.7 vCPU-minutes."]}}